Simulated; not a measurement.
{"formula": "ScNiRu2C", "space_group": "P4/mmm", "property": "Bader charges", "method": {"name": "r²SCAN, with Bader's analysis of the density", "program": "our DFT code", "known_error": "In our tests on over 100 crystals, our DFT code's and VASP's mean charges of an element differed by 0.01 e in the median, and by about 0.3 e at most, in perchlorates, where our DFT code's match a calculation with all the electrons."}, "notes": ["A Bader charge is not an oxidation state: in a salt it's usually smaller, and in an alloy it also counts how the atoms share the space.", "Our own script averages the atoms' charges, and gives any maximum of the density on a bond between two like atoms of a non-metal or metalloid to those atoms.", "Electrons between the atoms, as in an electride, count as an atom's unless the density has a maximum there."], "caution": "The crystal's structure or ground state is in some doubt; see the notes after the results.", "structure": {"cell": {"a": 4.085, "c": 3.791}, "sites": [["Sc", "1a", 0, 0, 0], ["Ni", "1c", 0.5, 0.5, 0], ["Ru", "2e", 0, 0.5, 0.5], ["C", "1d", 0.5, 0.5, 0.5]], "relaxed_in": "r²SCAN", "starting_structure": "a calculated one from the Alexandria database"}, "values": {"mean_charges_e": {"Sc": 1.6, "Ni": 0.04, "Ru": -0.29, "C": -1.07}, "mean_basin_volumes_Å3": {"Sc": 9.8, "Ni": 11.9, "Ru": 16.8, "C": 7.9}}, "ground_state": {"method": "r²SCAN", "program": "our DFT code", "energy_above_hull_meV_per_atom": 0, "magnetic_order": "ferromagnetic"}, "notes_on_the_results": {"notes": ["The remaining notes are on the crystal's structure and ground state.", "DFT often gives a metal weak moments that the real one lacks, so this one's may not be real."]}, "run_times": {"this_property": ["Our DFT code, r²SCAN single point with Bader charges (5 atoms, 1,296 k-points, spin-polarised): 33 s on 4 vCPUs (AMD EPYC)."]}}